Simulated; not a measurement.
{"property": "binding energies and charge levels of a defect pair", "host": "4H-SiC", "formula": "SiC", "space_group": "P6_3mc", "defect": "S on a site of C next to an interstitial N", "symbol": "S_C–N_i", "method": "The defects' values and the gaps are calculated by DFT, and not measured. The main ones are the hybrid HSE06's, with r²SCAN's beside them where those were obtained. The program is the DFT code, a plane-wave PAW code, at 420 eV, with one mean-value k-point in each supercell. In every functional the cell is held at r²SCAN's lattice, and the host's sites and the distances between them are r²SCAN's. At each charge r²SCAN relaxed many starts in the small cell (sites, bonds made or broken, spins and random moves), and the best of those in the main cell. HSE06 then relaxed the best few at the charges that might be stable, with further starts where a carrier might settle on one atom. In the main cell the lowest states' energies add r²SCAN's change from that k-point to a 2×2×2 mesh. Charged cells have Kumagai and Oba's correction (Phys. Rev. B 89, 195205), by our own code, with the static permittivity. Band edges are the perfect crystal's in the same functional, a hybrid's from a coarse mesh plus r²SCAN's change to a fine one, and they aren't shifted to the measured gap. As a check of the size, r²SCAN's lowest structures were relaxed again in the large cell. There is no spin–orbit coupling, dispersion term or vibrational energy. Each run's spin is collinear and fixed. Open shells with no net spin were tried only on dangling bonds in a covalent crystal, or where some moments had turned over by themselves. Holes on separate anions were mostly tried only with parallel spins, so their net spin is undecided.", "known_error": "Against 60 measured levels of pairs, most of them in Si and none a deep one in an oxide, this method's HSE06 missed by 0.09 eV on average and by at most 0.42, so close levels or spins may be in the wrong order, and 14 of the 60 came out metastable or at or beyond a band's edge. Against 18 measured binding energies HSE06 missed by 0.21 eV on average and by at most 0.74, nearly always binding too strongly. Other functionals' values weren't checked against measurements. Levels in wide-gap oxides and nitrides are probably less sure, since they move with the share of exact exchange. The large cell moved about 95% of r²SCAN's levels and bindings by 0.09 eV or less, though it tends to move a layered host's further. Searching 61 defects again, with three times the random moves, found a lower state in HSE06 for 5 of them, by 0.2 to 0.5 eV, and at 7 of 183 stable charges.", "definitions": "The two parts are nearest neighbours of their kinds of site, and an interstitial lies beside its partner or on an atom beside it. A binding energy is the separate parts' energy less the pair's, so it's positive where they attract. At a fixed charge the parts share it in the cheapest way that their counted states allow, which may leave a hole (h⁺) or an electron (e⁻) to the crystal. At a given Fermi level each has its own stable charge, and electrons come and go at that level. A neutral defect is the lowest of its neutral state and its charged ones with their carriers given to the crystal, at the band's edge or self-trapped. Each charge has the lowest sites, shape and spin that were found for it, so a level may join states on unlike sites. Levels are thermodynamic. Stable charges, structures and unlabelled values are HSE06's. A level at or just beyond an edge is of a localised state, and may lie inside the real gap, above all where HSE06's is too narrow. Another functional's values are for the same charges, from its own valence band, and may lie outside its own gap. They're left out where no such state was obtained in it, or its lowest isn't counted. A state isn't counted if a carrier has over 30% of its weight spread on the far half of the atoms, so shallow, hydrogen-like levels are missing, and such a donor or acceptor shows as charged across the gap. Nor is one in which the host breaks down at an extreme charge, by joining its anions with more holes than the parts bring or by further atoms leaving their sites, though most that have a milder charge's shape do count, as do most pairs with v_O at +2. Such states weren't searched in full. A state's energy is its cell's less the perfect cell's, with its electrons exchanged at the valence band's top and no reservoir for its atoms. Its nearest atoms are in Å from its middle. An atom's moment is the spin in its share of the cell, which can be a neighbour's dangling bond's. A small v is a vacancy.", "notes_with_values_in_HSE06_unless_they_name_another_method": ["Some of these results are doubtful; see the notes after them."], "band_gap_eV": {"HSE06": 3.14, "r2SCAN": 2.6}, "binding_energies": {"at_fixed_charge": [{"reaction": "S_C(+2) + N_i(-1) → S_C–N_i(+1)", "binding_eV": {"HSE06": 1.16, "r2SCAN": 1.14, "r2SCAN_in_the_large_cell": 1.11}}, {"reaction": "S_C(0) + N_i(-1) → S_C–N_i(-1)", "binding_eV": {"HSE06": 0.8, "r2SCAN": 0.81, "r2SCAN_in_the_large_cell": 0.72}}], "by_fermi_level_in_HSE06": [{"fermi_level": "the valence band's top", "reaction": "S_C(+2) + N_i(+2) + 3 e⁻ → S_C–N_i(+1)", "binding_eV": {"HSE06": -1.97}}, {"fermi_level": "mid-gap", "reaction": "S_C(+2) + N_i(0) + e⁻ → S_C–N_i(+1)", "binding_eV": {"HSE06": 0.68}}, {"fermi_level": "the conduction band's bottom", "reaction": "S_C(0) + N_i(-1) → S_C–N_i(-1)", "binding_eV": {"HSE06": 0.8}}], "between_neutral_defects_in_HSE06": {"binding_eV": {"HSE06": 1.56}, "with_their_carriers_in_the_crystal": []}}, "stable_charges_in_HSE06": [1, -1], "charge_transition_levels": [{"transition": "(+1/-1)", "above_valence_band_eV": {"HSE06": 2.85, "r2SCAN": 2.38, "r2SCAN_in_the_large_cell": 2.4}, "below_conduction_band_in_HSE06_eV": 0.29}], "levels_of_metastable_charges_between": [{"transition": "(+1/0)", "above_valence_band_eV": {"HSE06": 2.9, "r2SCAN": 2.43}, "below_conduction_band_in_HSE06_eV": 0.24}, {"transition": "(0/-1)", "above_valence_band_eV": {"HSE06": 2.8, "r2SCAN": 2.34}, "below_conduction_band_in_HSE06_eV": 0.34}], "parts_alone": {"S_C": {"stable_charges_in_HSE06": [2, 1, 0], "charge_transition_levels": [{"transition": "(+2/+1)", "above_valence_band_eV": {"HSE06": 2.57, "r2SCAN": 2.08, "r2SCAN_in_the_large_cell": 2.08}, "below_conduction_band_in_HSE06_eV": 0.57}, {"transition": "(+1/0)", "above_valence_band_eV": {"HSE06": 2.77, "r2SCAN": 2.35, "r2SCAN_in_the_large_cell": 2.34}, "below_conduction_band_in_HSE06_eV": 0.37}]}, "N_i": {"stable_charges_in_HSE06": [2, 1, 0, -1], "charge_transition_levels": [{"transition": "(+2/+1)", "above_valence_band_eV": {"HSE06": 0.12, "r2SCAN": -0.16, "r2SCAN_in_the_large_cell": -0.16}, "below_conduction_band_in_HSE06_eV": 3.02}, {"transition": "(+1/0)", "above_valence_band_eV": {"HSE06": 0.96, "r2SCAN": 0.57, "r2SCAN_in_the_large_cell": 0.55}, "below_conduction_band_in_HSE06_eV": 2.18}, {"transition": "(0/-1)", "above_valence_band_eV": {"HSE06": 2.05, "r2SCAN": 1.71, "r2SCAN_in_the_large_cell": 1.68}, "below_conduction_band_in_HSE06_eV": 1.09}]}}, "states": [{"method": "HSE06, with r²SCAN's change to the finer mesh in its energy", "charge": 4, "stable_for_fermi_levels_eV": null, "net_spin_μB": 1, "structure": "One S lies on a 4-fold site of C, with 1 N at 1.69 Å and 4 Si at 2.19 to 2.77 Å. One N lies 0.80 Å from a 4-fold site of Si, with 1 C at 1.39 Å, 1 S at 1.69 Å and 1 Si at 1.69 Å. One Si lies between the sites, with 1 N at 1.69 Å, 3 C at 1.79 to 1.99 Å and 2 Si at 2.43 to 2.44 Å. Its largest moments, in μB, are 0.32 on N and 0.17 on C.", "energy_eV": {"HSE06": -1030.156}, "of_which_Kumagai_Oba_correction_eV": 3.001}, {"method": "HSE06, with r²SCAN's change to the finer mesh in its energy", "charge": 3, "stable_for_fermi_levels_eV": null, "net_spin_μB": 0, "structure": "One S lies on a 4-fold site of C, with 4 Si at 2.18 to 2.21 Å. One N lies between the sites, with 2 C at 1.51 to 1.60 Å and 1 Si at 1.63 Å. Those two atoms are 2.92 Å apart. Of the host's other atoms, these have drawn apart: C–Si from 1.88 to 2.61 Å.", "energy_eV": {"HSE06": -1031.376}, "of_which_Kumagai_Oba_correction_eV": 1.819}, {"method": "HSE06, with r²SCAN's change to the finer mesh in its energy", "charge": 2, "stable_for_fermi_levels_eV": null, "net_spin_μB": 1, "structure": "One S lies 0.68 Å from a 4-fold site of C, with 1 N at 1.55 Å, 4 Si at 2.10 to 2.69 Å and 1 C at 2.68 Å. One N lies 0.88 Å from a 4-fold site of C, with 1 S at 1.55 Å and 2 Si at 1.75 to 1.76 Å. Those two atoms are 1.55 Å apart. Its largest moments, in μB, are 0.43 on S.", "energy_eV": {"HSE06": -1030.783}, "of_which_Kumagai_Oba_correction_eV": 0.892}, {"method": "HSE06, with r²SCAN's change to the finer mesh in its energy", "charge": 1, "stable_for_fermi_levels_eV": [0.0, 2.85], "net_spin_μB": 0, "structure": "One N lies between the sites, with 1 C at 1.42 Å and 2 Si at 1.64 to 1.90 Å. One S lies on a 4-fold site of C, with 4 Si at 2.14 to 2.20 Å and 1 N at 2.64 Å. Those two atoms are 2.64 Å apart. Of the host's other atoms, these have drawn apart: Si–C from 1.89 to 2.72 Å.", "energy_eV": {"HSE06": -1031.581}, "of_which_Kumagai_Oba_correction_eV": 0.283, "nearest_atoms": ["N -0.77 -0.75 -0.76", "S 0.77 0.75 0.76", "C -0.83 0.18 -1.83", "Si -0.81 -2.38 -0.92", "Si -1.02 -0.47 1.10", "Si 0.75 2.76 1.51", "Si 2.50 -0.34 1.50", "Si 0.80 0.86 -1.43", "Si -2.42 0.83 -1.14", "C -0.84 -2.32 0.95"], "next_state_found": {"method": "HSE06, with r²SCAN's change to the finer mesh in its energy", "higher_by_eV": {"HSE06": 0.11}, "net_spin_μB": 0, "structure": "One S lies 0.80 Å from a 4-fold site of C, with 1 N at 1.58 Å, 3 Si at 2.06 to 2.36 Å and 2 C at 2.58 to 2.60 Å. One N lies 0.87 Å from a 4-fold site of C, with 1 S at 1.58 Å and 2 Si at 1.71 to 1.73 Å. Those two atoms are 1.58 Å apart."}}, {"method": "HSE06, with r²SCAN's change to the finer mesh in its energy", "charge": 0, "stable_for_fermi_levels_eV": null, "net_spin_μB": 1, "structure": "One S lies 0.83 Å from a 4-fold site of C, with 1 N at 1.59 Å, 3 Si at 2.07 to 2.37 Å and 2 C at 2.55 to 2.61 Å. One N lies 0.84 Å from a 4-fold site of C, with 1 S at 1.59 Å and 2 Si at 1.71 to 1.72 Å. Those two atoms are 1.59 Å apart. Its largest moments, in μB, are 0.24 on Si.", "energy_eV": {"HSE06": -1028.683}, "of_which_Kumagai_Oba_correction_eV": 0}, {"method": "HSE06, with r²SCAN's change to the finer mesh in its energy", "charge": -1, "stable_for_fermi_levels_eV": [2.85, 3.14], "net_spin_μB": 0, "structure": "One S lies on a 4-fold site of C, with 4 Si at 2.08 to 2.28 Å and 1 N at 2.36 Å. One N lies between the sites, with 4 Si at 1.75 to 1.82 Å. Those two atoms are 2.36 Å apart.", "energy_eV": {"HSE06": -1025.882}, "of_which_Kumagai_Oba_correction_eV": 0.034, "nearest_atoms": ["S 0.00 0.93 -0.72", "N 0.00 -0.93 0.72", "Si -1.60 -0.36 0.26", "Si 1.59 -0.36 0.27", "Si 0.00 -1.04 2.49", "Si 0.00 -2.66 0.16", "Si 0.00 0.77 -2.80", "Si 0.01 2.81 0.18", "C -1.70 -0.11 2.14", "C 1.70 -0.12 2.15", "C 1.67 -2.03 -0.61", "C -1.68 -2.04 -0.61", "C 0.01 -2.93 2.07"], "next_state_found": {"method": "HSE06, with r²SCAN's change to the finer mesh in its energy", "higher_by_eV": {"HSE06": 0.32}, "net_spin_μB": 0, "structure": "One S lies 0.90 Å from a 4-fold site of C, with 1 N at 1.61 Å, 3 Si at 2.09 to 2.38 Å and 2 C at 2.54 Å. One N lies 0.77 Å from a 4-fold site of C, with 1 S at 1.61 Å and 2 Si at 1.71 to 1.72 Å. Those two atoms are 1.61 Å apart."}}, {"method": "HSE06, with r²SCAN's change to the finer mesh in its energy", "charge": -2, "stable_for_fermi_levels_eV": null, "net_spin_μB": 1, "structure": "One S lies 0.32 Å from a 4-fold site of C, with 4 Si at 2.09 to 2.28 Å and 1 N at 2.40 Å. One N lies between the sites, with 4 Si at 1.75 to 1.82 Å. Those two atoms are 2.40 Å apart. Its largest moments, in μB, are 0.24 on Si.", "energy_eV": {"HSE06": -1022.415}, "of_which_Kumagai_Oba_correction_eV": 0.33}, {"method": "HSE06, with r²SCAN's change to the finer mesh in its energy", "charge": -3, "stable_for_fermi_levels_eV": null, "net_spin_μB": 0, "structure": "One S lies 0.34 Å from a 4-fold site of C, with 4 Si at 2.07 to 2.32 Å and 1 N at 2.42 Å. One N lies between the sites, with 4 Si at 1.75 to 1.81 Å. Those two atoms are 2.42 Å apart. Of the host's other atoms, these have drawn together: Si–Si from 3.08 to 2.51 Å, Si–Si from 3.08 to 2.53 Å and Si–Si from 3.08 to 2.51 Å.", "energy_eV": {"HSE06": -1018.713}, "of_which_Kumagai_Oba_correction_eV": 0.892}], "search": {"charges_tried": [-3, -2, -1, 0, 1, 2, 3, 4, 5], "r2SCAN_relaxations_in_the_small_cell": 573, "r2SCAN_relaxations_in_the_main_cell": 61, "HSE06_relaxations": 27}, "host_crystal": {"lattice": "relaxed in r²SCAN", "primitive_cell_Å": ["3.0775 0.0000 0.0000", "-1.5388 2.6652 0.0000", "0.0000 0.0000 10.0765"], "atoms_Å": ["Si 0.0000 0.0000 10.0762", "Si 0.0000 0.0000 5.0380", "Si 0.0000 1.7768 2.5194", "Si 1.5388 0.8884 7.5577", "C 0.0000 0.0000 1.8885", "C 0.0000 0.0000 6.9268", "C 0.0000 1.7768 4.4143", "C 1.5388 0.8884 9.4526"], "static_permittivity_in_r2SCAN_xx_yy_zz": [9.7, 9.7, 10.4], "supercells": {"small": {"atoms": 96, "nearest_image_Å": 10.7}, "main": {"atoms": 160, "nearest_image_Å": 12.3, "matrix": [[0, 4, 0], [2, -1, -1], [-5, -2, 0]], "k_point": [0.188, 0.145, 0.25]}, "large": {"atoms": 320, "nearest_image_Å": 15.9}}}, "notes_on_the_results": {"notes_with_values_in_HSE06_unless_they_name_another_method": ["In r²SCAN, at some Fermi levels, the atoms of N_i are lower as another defect of charge +3, which isn't counted. There: One N lies on a 4-fold site of C, with 4 Si at 1.82 to 1.93 Å. One C lies 0.66 Å from a 4-fold site of C, with 1 C at 1.26 Å and 2 Si at 1.88 Å. Those two atoms are 3.87 Å apart. Of the host's other atoms, these have drawn apart: Si–C from 1.88 to 2.61 Å and Si–C from 1.88 to 2.61 Å."]}, "run_times": ["search of many r²SCAN relaxations, four at a time, in the small cell, 13 runs (96 to 97 atoms): 532 to 1,687 s each on 16 vCPUs (AMD EPYC).", "r²SCAN relaxation, in the main cell, 62 runs: 28 to 182 s each on 8 vCPUs (AMD EPYC, Intel Xeon).", "HSE06 band edges, in the primitive cell (8 atoms): 8 s on 32 vCPUs (AMD EPYC).", "r²SCAN band edges, in the primitive cell, 2 runs (8 atoms): 6 to 10 s each on 32 vCPUs (AMD EPYC).", "HSE06 relaxation, in the main cell, 28 runs: 5 to 15 s each on one H100.", "r²SCAN single point, in the main cell on 2×2×2 k-points, 34 runs: 32 to 89 s each on 16 vCPUs (AMD EPYC).", "r²SCAN single point, in the main cell, 16 runs: 24 to 54 s each on 8 vCPUs (AMD EPYC).", "r²SCAN relaxation, in the large cell: 31 s on 32 vCPUs (AMD EPYC).", "r²SCAN relaxation, in the large cell, 3 runs: 5 to 6 s each on one H100."]}